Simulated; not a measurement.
{"step": "CHCCHCHCO* → CHCHCCH* + CO*", "face": "Pt(111)", "about": "Part of a network of reactions for the thermal atomic layer deposition of Pt on itself. The slab was cut from the crystal at rev-vdW-DF2's lattice (a = 3.954 Å), and is 6.8 Å thick, with its lowest 50% of atoms held. In rev-vdW-DF2's tests of this slab with Cl, CO and an adatom, a finer k-mesh than the energies' moved an energy of adsorption by up to 0.02 eV (1.5%), a wider cell (where the site was the same) by 0.03 eV (1.7%), and more held layers by 0.04 eV (2.7%), where the percentages are of those energies' mean size.", "method": "Plane-wave PAW DFT in our DFT code. rev-vdW-DF2 made the structures and vibrations, from starts that learned potentials proposed, and r²SCAN+rVV10, optB88-vdW and RPBE are single points on those structures. optB88-vdW is close kin to rev-vdW-DF2, so their agreement shows little, and RPBE has no dispersion, so it binds large fragments too weakly. A star marks what is adsorbed. Each fragment is alone in its cell on a clean face, where a film that grows is crowded and rough. Energies are electronic, with no zero-point energy unless they say so. The slab is Pt76, with its lowest 38 atoms held, in a cell of 1.29 nm² by 22.5 Å, with a dipole correction. Its k-mesh is 2×2 shifted for structures and 3×3 shifted for energies, which are extrapolated from a Gaussian smearing of 0.2 eV. Each energy had a search for lower electronic states. rev-vdW-DF2's also tested for a magnet, and the other methods have spin only where it found one. Wavenumbers are with the slab held still, so by the reduced mass the stretch of a bond to one of its atoms is too low, by up to about half where that atom is much the lighter. Reactants and products are each at their lowest found, and apart, from runs that aren't among those timed here. Atoms count as bonded within 1.22 times the sum of their covalent radii plus 0.1 Å, and hollows of different stacking aren't told apart.", "search": "The learned potential PET-MAD began 18 scans and 40 guesses with the bonds half made, and refined the lowest, which it also tried at 24 other places. Another learned potential climbed from 32 copies of the lowest tops. DFT tried 1 of the lowest paths, and a lower one may exist. Moves between sites and conformers are taken to be faster than the step. One calculator jumped between all these structures, which is the likely cause of any warning on its trajectory's energy.", "known_errors": ["Against 15 barriers of small molecules on Ru, Rh, Ir and NiAl, derived from measurements (three are those of functionals that match molecular beams, one of them RPBE), the mean absolute error was 0.41 eV (46% of the mean size) in rev-vdW-DF2, 0.50 (55%) in r²SCAN+rVV10, 0.35 (39%) in optB88-vdW and 0.16 (18%) in RPBE. On average rev-vdW-DF2 put the 7 from the gas 0.56 eV (77%) too low, the 5 splittings on the surface 0.29 eV (31%) too low and the 3 recombinations 0.28 eV (22%) too high. In rev-vdW-DF2, 29 differences between them of over 0.2 eV (0.87 on average) were 58% off, and 86% had the right sign. So rev-vdW-DF2 missed our pass mark (0.2 eV and 25%, with differences under 50% off and 85% right in sign). RPBE met it. Trends between faces are barely tested. No measured case had a halogen, a precursor or a large ligand, or was on Mo or a silicide.", "A random 162 steps were searched again on PET-MAD alone, about three times as hard and from another seed. In rev-vdW-DF2 its top was over 0.1 eV lower (about 14% of a typical barrier) in 24, and that much higher in 11. Only 10 of the lower ones were converged saddles that lead to the products, and those were at most 0.5 eV lower.", "As a test of the program alone, VASP made r²SCAN+rVV10 single points on the same structures for 1099 steps of smaller fragments without spin. Its barriers differed from our DFT code's by a mean 0.004 eV (0.6% of their mean size), and by at most 0.03."], "outcome": "The top is a saddle that was converged on DFT's forces, with a negative curvature along its mode. DFT relaxations from its two sides gave the structures before and after it. Those could stop at 0.05 eV/Å, so either may be a shelf and no true minimum.", "top_above_the_reactants_eV": {"rev-vdW-DF2": 0.7, "r²SCAN+rVV10": 0.79, "optB88-vdW": 0.64, "RPBE": 0.63, "range": "0.16 eV, 23% of their mean size (0.15 eV without RPBE)"}, "reaction_energy_eV": {"rev-vdW-DF2": -0.47, "r²SCAN+rVV10": -0.59, "optB88-vdW": -0.42, "RPBE": -0.43, "range": "0.17 eV, 36% of their mean size (0.17 eV without RPBE)", "signs": "agree"}, "rates": {"about": "By transition-state theory, at kT/h over the highest in free energy of the top and the two sides, with no tunnelling, diffusion or count of equivalent paths. Where two fragments meet, a constant is per site, and is to be multiplied by both coverages. The adsorbate's atoms vibrate harmonically on a rigid slab, with imaginary modes and those under 50 cm⁻¹ raised to that, which understates the entropy of what is loosely bound.", "°C": [200, 300, 400], "forward": {"rev-vdW-DF2_zero_point_change_to_the_top_eV": -0.08, "rev-vdW-DF2_prefactor_over_the_top_at_300_°C_per_s": "2.3e+13", "log10_rate_constant_per_s": {"rev-vdW-DF2": [6.6, 7.9, 8.7], "r²SCAN+rVV10": [5.7, 7.1, 8.1], "optB88-vdW": [7.3, 8.4, 9.2], "RPBE": [7.4, 8.5, 9.3], "range": [1.7, 1.4, 1.2], "range_without_RPBE": [1.6, 1.3, 1.1]}}, "backward": {"rev-vdW-DF2_zero_point_change_to_the_top_eV": -0.01, "rev-vdW-DF2_prefactor_over_the_top_at_300_°C_per_s": "1.8e+13", "log10_rate_constant_per_s": {"rev-vdW-DF2": [0.8, 3.0, 4.6], "r²SCAN+rVV10": [-1.4, 1.2, 3.0], "optB88-vdW": [2.0, 4.0, 5.4], "RPBE": [2.0, 4.0, 5.4], "range": [3.4, 2.8, 2.4], "range_without_RPBE": [3.4, 2.8, 2.4]}}}, "in_rev-vdW-DF2": {"apart": {"CHCCHCHCO*": "C to 2 Pt (×2); C to 1 Pt (×3)", "CHCHCCH*": "C to 2 Pt (×3); C to 1 Pt", "CO*": "C to 3 Pt"}, "along_the_path": {"before": {"eV_against_the_top_on_the_structures_mesh": -0.7, "parting_C6–C8_Å": 1.51, "bonded": "C to 2 Pt (×2); C to 1 Pt (×3)"}, "top": {"eV_against_the_top_on_the_structures_mesh": 0.0, "parting_C6–C8_Å": 1.94, "bonded": "C to 2 Pt (×2); C to 1 Pt (×2)"}, "after": {"eV_against_the_top_on_the_structures_mesh": -0.82, "parting_C6–C8_Å": 3.18, "bonded": "C to 2 Pt (×2); C to 1 Pt (×2)"}}, "at_the_top": {"bonds_to_the_slab_Å": {"C1–Pt(s)": [2.01, 2.19], "C3–Pt(s)": [2.04, 2.22], "C6–Pt(s)": [2.04], "C8–Pt(s)": [1.94]}, "own_bonds_Å": {"C1–H2": 1.1, "C1–C3": 1.41, "C3–C4": 1.42, "C4–H5": 1.1, "C4–C6": 1.4, "C6–H7": 1.09, "C8–O9": 1.17}, "bader_charge_e": -0.18, "bader_charges_e": {"C1": -0.13, "H2": 0.1, "C3": -0.14, "C4": 0.02, "H5": 0.07, "C6": -0.09, "H7": 0.07, "C8": 1.0, "O9": -1.08}, "work_function_eV": {"clean": 5.95, "with_it": 5.36}, "d_band_centre_of_the_bonded_atoms_when_clean_eV": -2.18, "largest_move_of_a_slab_atom_Å": 0.18, "wavenumbers_cm-1": "501i 62 138 195 240 272 321 346 404 419 457 499 601 652 767 800 953 972 1047 1109 1205 1298 1394 1846 3008 3037 3045", "structure_Å": "C1 0.00 0.00 1.64; H2 -0.39 0.58 2.49; C3 0.16 -1.40 1.62; C4 -0.28 -2.39 2.54; H5 -0.43 -2.12 3.60; C6 -0.55 -3.69 2.09; H7 -1.07 -4.38 2.77; C8 1.14 -4.64 2.06; O9 1.53 -5.00 3.11; Pt(s) -1.36 -0.80 0.13; Pt(s) 0.96 0.89 0.12; Pt(s) 1.31 -1.90 0.01; Pt(s) -1.05 -3.73 0.11; Pt(s) 1.58 -4.74 0.17"}}, "run_times": ["a search for a fragment's poses with the learned potential PET-MAD (85 atoms): 1,130 s on 16 vCPUs (Intel Xeon).", "a search for a step's saddles with the learned potential PET-MAD (85 atoms): 1,211 s on 16 vCPUs (AMD EPYC).", "rev-vdW-DF2 search for a saddle and its ends in our DFT code, with the learned potential PET-MAD choosing the steps (85 atoms): 576 s on 16 vCPUs (AMD EPYC).", "rev-vdW-DF2 relaxation of a slab in our DFT code (76 atoms): 85 s on 16 vCPUs (Intel Xeon).", "rev-vdW-DF2 single point on a slab in our DFT code, with a search for lower electronic states, 3 runs (76 to 85 atoms): 46 to 496 s each on 16 vCPUs (AMD EPYC, Intel Xeon).", "r²SCAN+rVV10 single point on a slab in our DFT code, with a search for lower electronic states, 2 runs (76 to 85 atoms): 208 to 218 s each on 16 vCPUs (AMD EPYC).", "optB88-vdW single point on a slab in our DFT code, with a search for lower electronic states, 2 runs (76 to 85 atoms): 71 to 73 s each on 16 vCPUs (AMD EPYC).", "RPBE single point on a slab in our DFT code, with a search for lower electronic states, 2 runs (76 to 85 atoms): 78 to 191 s each on 16 vCPUs (AMD EPYC, Intel Xeon).", "searches for saddles and their ends with a learned potential, and not DFT (85 atoms): 5 s on one shared H100.", "rev-vdW-DF2 force constants of an adsorbate by finite differences in our DFT code, 2 runs (85 atoms): 462 to 530 s each on 16 vCPUs (AMD EPYC)."]}